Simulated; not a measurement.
{"formula": "CaPu4O12", "space_group": "C2/m", "property": "effective masses", "method": {"name": "r²SCAN without spin–orbit coupling or phonons, as the bare bands' conductivity masses, averaged over each edge's carriers at 300 K", "program": "The DFT code and BoltzTraP2 26.3.1"}, "notes": ["A carrier's mass is the harmonic mean over directions.", "The distance to the next band is the least at one k-point, among the states within 0.1 eV of the edge.", "The moments are held in their order, which a real crystal may have lost at 300 K. Another order, even of nearly the same energy, can halve or double a heavy mass.", "Values are capped at 50 mₑ. A heavier mass is only rough, and the interpolation's noise can make it far too light.", "In reality an actinide's 5f bands are much changed by spin–orbit coupling and by correlation, which are left out, so the figures for any edge that is made of them are only a rough guide.", "The remaining notes are on the crystal's structure and ground state.", "A partly filled 5f shell has several states in r²SCAN, and a calculation can end in one that is up to 0.1 eV per atom above the lowest, with another gap and another ranking of the magnetic orders. An order of the 5f electrons can distort a crystal far more here than it really does: in our tests it strained a cubic one by 3.5%.", "r²SCAN puts the filled 5f levels of plutonium too high and the empty ones too low, so the real gap may be much wider than r²SCAN's, as it was by 1.5 to 2 eV in our tests of three dioxides.", "r²SCAN can choose the wrong magnetic order, or give one to a crystal that really has none."], "caution": "Some of these results are doubtful; see the notes after them.", "values": {"electron_mass_mₑ": 7.5, "electron_masses_by_direction_mₑ": {"along b": 2.5, "along a": "over 50", "normal to the ab plane": "over 50"}, "electron_density_of_states_mass_mₑ": 9.3, "effective_density_of_conduction_states_at_300_K_per_cm3": 7.2e+20, "distance_to_the_next_conduction_band_of_its_spin_eV": 0.11, "hole_mass_mₑ": 6.6, "hole_masses_by_direction_mₑ": {"along b": 2.5, "along a": 18, "normal to the ab plane": "over 50"}, "hole_density_of_states_mass_mₑ": 7.5, "effective_density_of_valence_states_at_300_K_per_cm3": 5.1e+20, "distance_to_the_next_valence_band_of_its_spin_eV": 0.0}, "structure": {"cell": {"a": 11.338, "b": 8.219, "c": 8.115, "beta": 133.54}, "sites": [["Ca", "2a", 0, 0, 0], ["Pu", "4e", 0.25, 0.25, 0], ["Pu", "4f", 0.25, 0.25, 0.5], ["O", "4i", 0.2271, 0, 0.4138], ["O", "4i", 0.2391, 0, 0.055], ["O", "8j", 0.0188, 0.2488, 0.8335], ["O", "8j", 0.2005, 0.2009, 0.667]], "relaxed_in": "r²SCAN", "starting_structure": "a calculated one from the Alexandria database"}, "ground_state": {"method": "r²SCAN", "program": "dft", "energy_above_hull_meV_per_atom": 131, "magnetic_order": "antiferromagnetic"}, "notes_on_the_results": {"notes": ["Electrons: 2.53 mₑ along b, 160 along a and 1700 normal to the ab plane, with a harmonic mean of 7.47. Their density-of-states mass, with all bands and valleys, is 9.34 mₑ. At the edge's own wavevector, the next band of its spin lies 0.25 eV higher. Among the states within 0.1 eV of the edge, that vertical distance falls to about 0.11 eV.", "Holes: 2.51 mₑ along b, 18.4 along a and 690 normal to the ab plane, with a harmonic mean of 6.60. Their density-of-states mass, with all bands and valleys, is 7.47 mₑ. At the edge's own wavevector, the next band of its spin lies 0.07 eV lower. Among the states within 0.1 eV of the edge, that vertical distance falls to zero.", "The gap of these bands, 0.51 eV, is well under HSE06's, 2.11, so their edges may be other states than the real ones, or have other shapes.", "The magnetic cell is twice as large as the crystal's primitive cell. That folds the bands, so the next band can be the same one, brought from another wavevector.", "The remaining notes are on the crystal's structure and ground state.", "The crystal's relaxation began in space group I4/mmm with 17 atoms in the primitive cell, and didn't keep that symmetry.", "The ground state's moments on plutonium are the spins alone, without the orbital moments that spin–orbit coupling brings. The real moments on plutonium, and their order, may be quite different, or they may vanish.", "Against the structure on which the magnetic orders were first compared, the lowest one's relaxation strains the crystal by up to 1.9% and shifts atoms by up to 0.27 Å.", "The ground state's band edges weren't searched for again with spin–orbit coupling, so its gap with that may be too wide."], "on_the_method": {"known_error": "We have no test on magnets or on bands as narrow as its electrons' and holes', whose masses depend strongly on the functional, and whose real carriers often hop as small polarons."}}, "run_times": {"this_property": ["r²SCAN single point with band energies, 6 runs (34 atoms, 96 k-points, spin-polarised): from 2.0 min (bands at 33 k-points) to 33 min (bands at 160 k-points) on 16 vCPUs, summing to 75 min.", "BoltzTraP2, band interpolation and Boltzmann transport (34 atoms, 20 bands, 227 irreducible k-points): 8 s on 4 vCPUs (AMD EPYC).", "Together these used 20 vCPU-hours."]}}